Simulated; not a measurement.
{"formula": "Y3CuO6", "space_group": "P-1", "property": "point defect", "of": {"defect": "Y vacancy", "site": ["Y", "2i", 0.3908, 0.468, 0.73]}, "method": {"name": "HSE06 supercell at one k-point, with the atoms held where r²SCAN left them after a search in PBEsol, and corrected for its size", "program": "VASP 6.6.1, with our DFT code for the band gap and the permittivities, and pydefect 0.10.1 for the correction", "known_error": "This sort of defect wasn't checked systematically, but donors' levels deeper than 0.1 eV were 0.3 eV from measured ones on average, and anion vacancies' 0.5 eV."}, "notes": ["VASP then ran HSE06 on six of the defect's structures and on the perfect cell, with the atoms held. Those are the states that were stable in r²SCAN or might become so, and the hybrid hasn't tested any other charge. The valence-band top is the perfect cell's highest level, moved by r²SCAN's step from its k-point to the true top, and the gap of 2.3 eV is HSE06's by our DFT code.", "Each charge's spin was chosen at a k-point that splits degenerate levels, and in PBEsol unless another came close there, so a higher one may be the true one. Only the nearest neighbours are listed, so longer bonds may be left out.", "The remaining notes are on the crystal's structure and ground state.", "In our tests on oxides and fluorides of Cu or Ag that is beyond divalent, the gap in r²SCAN was typically 45 to 65% narrower than HSE06's, which may itself be too wide."], "caution": "Some of these results are doubtful; see the notes after them.", "structure": {"cell": {"a": 3.579, "b": 5.394, "c": 6.826, "alpha": 91.11, "beta": 102.29, "gamma": 91.53}, "sites": [["Y", "1a", 0, 0, 0], ["Y", "2i", 0.3908, 0.468, 0.73], ["Cu", "1b", 0, 0, 0.5], ["O", "2i", 0.1236, 0.8049, 0.302], ["O", "2i", 0.1499, 0.2904, 0.388], ["O", "2i", 0.4798, 0.7428, 0.9788]], "relaxed_in": "r²SCAN", "starting_structure": "a calculated one from the Open Quantum Materials Database"}, "values": {"host_band_gap_eV": 2.26, "stable_charges": null, "transition_levels": [{"charges": "+2/+1", "above_valence_band_eV": null, "below_conduction_band_eV": null}, {"charges": "+1/0", "above_valence_band_eV": null, "below_conduction_band_eV": null}, {"charges": "0/-1", "above_valence_band_eV": 1.2, "below_conduction_band_eV": 1.06}, {"charges": "-1/-3", "above_valence_band_eV": 1.85, "below_conduction_band_eV": 0.41}]}, "ground_state": {"method": "r²SCAN", "program": "our DFT code", "energy_above_hull_meV_per_atom": 20, "magnetic_order": "none"}, "notes_on_the_results": {"notes": ["Charges from +3 to −3 were calculated, in a supercell of 60 atoms whose images lie 9.9 Å apart. There, at one mean-value k-point, away from Γ, VASP relaxed 62 defect structures with PBEsol, and then, with r²SCAN, the best at each charge that the defect held. A relaxation stops, often at its first step in the second functional, once it is predicted to gain under 4 meV more in the first or 8 meV in the second, and that gain is counted. One that runs out of steps may have up to 50 meV left. The size correction (after Kumagai and Oba) uses a static permittivity of 12 to 21 by axis. Of two sites it is on the one that is lowest at a charge of −3, by 1.26 eV in PBEsol. Its other charges were started only there, and on another site its levels may differ.", "A hybrid can put a charge's structures and spins in another order than r²SCAN does, and tends to favour bonds between anions. So any other one that r²SCAN had relaxed was to be repeated too, if by r²SCAN's differences of energy it would come within 0.2 eV of being stable in HSE06, within 0.5 eV at a charge that HSE06 hadn't yet run, or within 0.8 eV where it has more such bonds than r²SCAN's choice. That added one run, at a charge of +1, but that changes none of the stable states.", "The level (0/−1) lies 1.20 eV above the valence-band top and 1.06 eV below the conduction-band bottom. (−1/−3) lies 1.85 eV above the valence-band top and 0.41 eV below the conduction-band bottom. It takes more than one electron at once (negative U), and there the charge −2 lies 0.19 eV higher.", "At a charge of −3, its 7 nearest O (at first 2.20 to 2.47 Å away) move by up to 0.4 Å outwards. At a charge of −1, its 7 nearest O (at first 2.20 to 2.47 Å away) move by up to 0.4 Å outwards and 0.6 Å inwards, and two O have formed a bond of 1.51 Å. At a charge of 0, with one unpaired electron and 88% of the atoms' spin on two O, one O atom nearby moves 1.0 Å towards the site, and then has 1 O at 1.37 Å. At a charge of +1, with two unpaired electrons and 75% of the atoms' spin on three O, its 7 nearest O (at first 2.20 to 2.47 Å away) move by up to 0.4 Å outwards and 0.6 Å inwards, and two O have formed a bond of 1.34 Å. At a charge of +2, with one unpaired electron and 61% of the atoms' spin on one O, one O atom nearby moves 1.4 Å towards the site, and then has 2 O at 1.39 to 1.50 Å, while one other O atom moves 1.1 Å.", "At a charge of 0, HSE06 leaves a force of 2.0 eV/Å, net of any in the perfect cell, on an atom, so that state might gain up to some tenths of an eV by relaxing.", "At a charge of −1 or above, the vacancy's holes can bond the anions around it in many ways. So further starting structures brought those anions together, or moved one towards the empty site. The most promising new structures, if any, were also relaxed in r²SCAN, and count where it finds them clearly lower. A still lower one isn't ruled out. Not every starting structure settled in the search for a distortion that traps a hole at a charge of −3, so a lower state at a charge of −2 may have been missed.", "The study in r²SCAN has these doubts, which the hybrid hasn't tested. With the Fermi level at the valence-band top, Cu on Y's site and a distant vacancy of Cu together may cost less, so there this vacancy may turn into such a pair.", "The charge +1 is stable by only 0.06 eV, which is within this method's error, so it may not be stable at all. In the study in r²SCAN, the last hole at a charge of +2 and +1 is bound hardly more deeply, if at all, than one that traps itself in the perfect crystal, which gains at least 0.58 eV with its self-interaction avoided. So it may belong or pass to the host, and those charges may not be stable. In the study in r²SCAN, the last electron at a charge of −3 is bound hardly more deeply, if at all, than one that traps itself in the perfect crystal, which gains at least 0.42 eV with its self-interaction avoided. So it may belong or pass to the host, and that charge may not be stable.", "Separate calculations, on this crystal or similar ones, suggest that, at a charge of +3 or +2, the vacancy may have a lower structure than this search found, in which an atom of another element has left its own site for the empty one. So the values that this is estimated to change most aren't given, and others may be off by some tenths of an eV. The other values and notes are for the structures that were found, which may persist behind a barrier that wasn't calculated."]}, "run_times": {"this_property": ["Our DFT code, r²SCAN single point (10 atoms, 84 k-points): 9 s on 4 vCPUs (AMD EPYC).", "Our DFT code, HSE06 single point with band energies (10 atoms, 128 k-points, bands at 1 k-point): 2.6 min on 16 vCPUs (AMD EPYC).", "Our DFT code, r²SCAN single point with band energies (10 atoms, 144 k-points, bands at 4 k-points): 10 s on 4 vCPUs (AMD EPYC).", "Our DFT code, r²SCAN DFPT Γ-point phonons, permittivity and Born charges with their ground state (10 atoms, 192 k-points, further k-points of its own for the field's response): 38 s on 16 vCPUs (Intel Xeon).", "pydefect, finite-size charge corrections, 79 runs: 2 to 4 s each on 4 vCPUs, summing to 3.3 min.", "Its runs, timed or not, include those on the perfect crystal, and the semilocal search for the defect's structures."]}}